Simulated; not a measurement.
{"formula": "CdPtGeO5", "space_group": "C2/c", "property": "point defect", "of": {"defect": "In on Cd's site"}, "method": {"name": "DD-RSH-CAM supercell at one k-point, with the atoms held where r²SCAN left them after a search in PBEsol, and corrected for its size", "program": "VASP 6.6.1, with our DFT code for the band gap and the permittivities, and pydefect 0.10.1 for the correction", "known_error": "Seventeen donors' levels were 0.19 eV from measured ones on average, but the six deeper than 0.1 eV were 0.4 off and the worst 1.7."}, "notes": ["Charges from +1 to −1 were calculated, in a supercell of 80 atoms whose images lie 10.1 Å apart. There, at one mean-value k-point, away from Γ, VASP relaxed eleven defect structures with PBEsol, and then, with r²SCAN, the best at each charge that the defect held. A relaxation stops, often at its first step in the second functional, once it is predicted to gain under 4 meV more in the first or 8 meV in the second, and that gain is counted. One that runs out of steps may have up to 50 meV left. The size correction (after Kumagai and Oba) uses a static permittivity of 9.5 to 16.1 by axis.", "Only the nearest neighbours are listed, so longer bonds may be left out.", "The remaining notes are on the crystal's structure and ground state.", "The gap of an oxide of Zn, Cd, In or tetravalent Sn in r²SCAN is often half the real one."], "caution": "Some of these results are doubtful; see the notes after them.", "structure": {"cell": {"a": 6.69, "b": 8.858, "c": 7.206, "beta": 114.86}, "sites": [["Cd", "4e", 0, 0.3355, 0.25], ["Pt", "4a", 0, 0, 0], ["Ge", "4e", 0, 0.6848, 0.25], ["O", "4e", 0, 0.0933, 0.25], ["O", "8f", 0.1149, 0.2054, 0.6159], ["O", "8f", 0.1835, 0.4458, 0.9252]], "relaxed_in": "r²SCAN", "starting_structure": "a calculated one from the Alexandria database"}, "values": {"host_band_gap_eV": 3.41, "stable_charges": [1, -1], "further_charges_may_be_stable": true, "transition_levels": [{"charges": "+1/-1", "above_valence_band_eV": 2.38, "below_conduction_band_eV": 1.03}]}, "ground_state": {"method": "r²SCAN", "program": "our DFT code", "energy_above_hull_meV_per_atom": 38, "magnetic_order": "none"}, "notes_on_the_results": {"notes": ["VASP then ran DD-RSH-CAM on three of the defect's structures and on the perfect cell, with the atoms held. Those are the states that were stable in r²SCAN or might become so, and the hybrid hasn't tested any other charge. The valence-band top is the perfect cell's highest level, moved by r²SCAN's step from its k-point to the true top, and the gap of 3.4 eV is DD-RSH-CAM's by our DFT code. These values leave out spin–orbit coupling, which widens the ground state's gap by 0.07 eV. DD-RSH-CAM's share of exact exchange falls from 100% at short range to 18% at long range, which is the inverse of the crystal's electronic permittivity, and is half way between at 0.3 Å. Where a band edge is made of d levels whose shell isn't full, DD-RSH-CAM's gap can be far too wide: by 1 to 3 eV in the monoxides from MnO to NiO (Liu et al., 2020, J. Phys.: Condens. Matter 32, 015502). In our tests it is 0.7 eV too wide in TiO₂, whose shell is empty, and in LiCoO₂, whose cobalt has no moment, it is 6.5 eV where HSE06 gives 4.2.", "As the Fermi level rises through the gap, the defect's charge goes from +1 to −1. (+1/−1) lies 2.38 eV above the valence-band top and 1.03 eV below the conduction-band bottom. It takes more than one electron at once (negative U), and there the charge 0 lies 0.17 eV higher.", "Counting from the valence-band top, the study from r²SCAN's energies, in HSE06's gap of 2.4 eV, has (+1/0) at 1.82 eV. That puts (+1/0) 0.55 eV below HSE06's conduction-band bottom. That study's energy at a charge of 0 isn't plain r²SCAN's, whose self-interaction tends to spread a carrier. The trapped electron's energy is taken from its orbital, as calculated in the same structure without that carrier.", "At a charge of +1, it has 7 O at 2.07 to 2.52 Å, where Cd had 7 O at 2.15 to 2.68 Å. At a charge of −1, it has 6 O at 2.14 to 2.56 Å, where Cd had 5 O at 2.15 to 2.37 Å, and lies 0.3 Å off the site, and 2 O atoms have moved 0.7 to 0.8 Å towards the defect's site.", "At a charge of −1, DD-RSH-CAM leaves a force of 0.8 eV/Å, net of any in the perfect cell, on an atom, so that state might gain up to some tenths of an eV by relaxing. With self-interaction taken out, the study in r²SCAN traps an electron 0.55 eV from the conduction-band bottom, at a charge of 0. Methods can differ by half an eV or more on such a carrier, even on one structure.", "At a charge of −1 the extra electrons spread widely from each of the search's usual starting structures that settled in PBEsol, whose conduction band lies too low. A DX centre isn't ruled out."]}, "run_times": {"this_property": ["Our DFT code, r²SCAN DFPT permittivity and Born charges with their ground state (16 atoms, 144 k-points, further k-points of its own for the field's response): 49 s on 16 vCPUs (AMD EPYC).", "Our DFT code, RPA@r²SCAN dielectric matrix at one q-point with its ground state (16 atoms, 3 k-points, 808 empty bands, 150 eV screening cutoff): 12 s on 16 vCPUs (AMD EPYC).", "Our DFT code, DD-RSH-CAM single point (16 atoms, 84 k-points): 97 s on 16 vCPUs (AMD EPYC).", "Our DFT code, DD-RSH-CAM's screened stand-in single point with band energies (16 atoms, 84 k-points, bands at 4 k-points): 1.7 min on 16 vCPUs (AMD EPYC).", "Our DFT code, r²SCAN single point (16 atoms, 48 k-points): 11 s on 4 vCPUs (Intel Xeon).", "Our DFT code, HSE06 single point with band energies (16 atoms, 84 k-points, bands at 4 k-points): 83 s on 16 vCPUs (AMD EPYC).", "Our DFT code, r²SCAN single point with band energies (16 atoms, 120 k-points, bands at 4 k-points): 18 s on 4 vCPUs (Intel Xeon).", "Our DFT code, r²SCAN DFPT Γ-point phonons, permittivity and Born charges with their ground state (16 atoms, 144 k-points, further k-points of its own for the field's response): 2.0 min on 16 vCPUs (AMD EPYC).", "pydefect, finite-size charge corrections, 18 runs: 2 to 4 s each on 4 vCPUs, summing to 42 s.", "Its runs, timed or not, include those on the perfect crystal, and the semilocal search for the defect's structures."]}}